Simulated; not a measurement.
{"formula": "B0.938Mo0.062P", "space_group": "F-43m", "property": "random alloy", "of": {"alloy": "B1-xMoxP", "x": 0.062}, "method": {"name": "r²SCAN on a special quasirandom cell of 64 atoms, at 0 K and without the entropy of mixing; the gap is HSE06's without spin–orbit coupling, from that cell's highest filled level to its lowest empty one", "program": "The DFT code, and icet 4.0 for the arrangement"}, "notes": ["Those differ slightly, which adds to the error of any difference between the runs, and can by itself fail a check.", "The gap is that of one small arrangement, whose outermost levels may lie on a few atoms, so it can differ in a larger cell.", "In our tests two codes' mixing energies differed by up to 1.3 meV per atom, which here would be 0.04 eV in the interaction parameter.", "The cell's spins were started in the antiferromagnetic order that was found for MoP. No other start was tried, so a lower state may exist, and a real alloy's spins may be disordered. The mixing energy is taken from each end member's own lowest state, which for BP has no moments.", "r²SCAN can choose the wrong magnetic order for an end member, or give one to a crystal that really has none.", "The cell holds only 2 Mo atoms, so it is a rough stand-in for a random alloy.", "The distances are means over each shared site's 4 nearest atoms.", "Our list of phases has no other structure of this formula, so none was compared."], "caution": "Some of these results are doubtful; see the notes after them.", "values": {"band_gap_eV": 0.9, "mixing_energy_meV_per_atom": 92.4, "interaction_parameter_eV_per_shared_site": 3.153, "formation_energy_eV_per_atom": -0.353, "net_spin_moment_μB_per_atom": 0.0, "density_g_per_cm3": 3.22, "volume_Å3_per_atom": 12.15, "volume_above_vegards_law_percent": 0.3, "mean_nearest_neighbour_distances_Å": {"B–P": 1.98, "Mo–P": 2.27}}, "structure": {"cell": {"a": 4.598}, "sites": [[{"B": 0.938, "Mo": 0.062}, "4a", 0, 0, 0], ["P", "4c", 0.25, 0.25, 0.25]], "relaxed_in": "r²SCAN", "starting_structure": "one between the relaxed BP and MoP, both begun in the structure of BP, which is a measured one from the Crystallography Open Database"}, "ground_state": {"method": "r²SCAN", "program": "dft", "energy_above_hull_meV_per_atom": 145}, "notes_on_the_results": {"notes": ["By a learned potential, MoP would distort in this structure and gain 363 meV per atom. Its energy and volume leave that out, while the alloy's cell was free to distort, so the mixing energy may be too low, and the departure from Vegard's law may be the distortion's.", "Among measured and predicted phases the hull is of BP (F-43m) and MoP (P-6m2), and lies 53 meV per atom below the end members in this structure, from which the mixing energy is taken.", "The cell ended with next to no moment.", "The structure is the supercell's average, in BP's symmetry, and the atoms lie up to 0.50 Å from its sites. A learned potential took the relaxation's first steps, and DFT finished it.", "The formation energy is relative to α-rhombohedral B, bcc Mo and black P (measured enthalpies usually start from red P or else from white P, which lies higher)."], "on_the_method": {"known_error": "In our tests on 27 semiconductors to which it gave under 1 eV, HSE06 missed the measured gap by 0.2 eV on average."}}, "run_times": {"this_property": ["r²SCAN single point, 17 runs: from 3 s (2 atoms, 12×12×12 k-mesh) to 23 s (8 atoms, 432 k-points, spin-polarised, light settings) on 4 vCPUs, summing to 2.7 min.", "r²SCAN single point (64 atoms, 280 k-points, spin-polarised): 7.6 min on 32 vCPUs (AMD EPYC).", "r²SCAN relaxation, 11 runs: from 4 s (2 atoms, 7×7×7 k-mesh, 5 steps) to 24 s (4 atoms, 500 k-points, spin-polarised, 17 steps) on 4 vCPUs, summing to 2.1 min.", "r²SCAN relaxation, 6 runs (spin-polarised): from 8 s (8 atoms, 256 k-points, 2 steps) to 9.8 min (64 atoms, 60 k-points, 7 steps) on 16 vCPUs (AMD EPYC), summing to 19 min.", "r²SCAN single point with band energies, 2 runs (2 atoms, 7×7×7 k-mesh): 3 s (bands at 97 k-points) and 5 s (bands at 13 k-points) on 4 vCPUs (Intel Xeon).", "r²SCAN single point with band energies, 3 runs: from 18 s (8 atoms, 588 k-points, bands at 149 k-points, spin-polarised) to 77 s (64 atoms, 36 k-points, bands at 79 k-points) on 16 vCPUs (AMD EPYC), summing to 2.6 min.", "The learned potential PET-MAD, first guess at the structure, which DFT may not use (2 atoms): 15 s on 4 vCPUs (AMD EPYC).", "r²SCAN relaxation, 8 runs: from 9 s (2 atoms, 13×13×13 k-mesh, 4 steps) to 5.5 min (8 atoms, 256 k-points, spin-polarised, 20 steps) on 16 vCPUs (AMD EPYC), summing to 16 min.", "r²SCAN single point, 2 runs (spin-polarised): 32 s (4 atoms, 2,916 k-points) and 34 s (8 atoms, 675 k-points) on 16 vCPUs (AMD EPYC).", "The learned potential PET-OMat, relaxations of the shaken end members, with the choice of their supercell (64 atoms): 2.0 min on 4 vCPUs (AMD EPYC).", "icet and the learned potential PET-OMat, search for a special quasirandom structure, and its relaxation to start DFT from (64 atoms): 32 s on 4 vCPUs (AMD EPYC).", "HSE06 single point with band energies (64 atoms, 12 k-points, bands at 4 k-points): 83 s on 32 vCPUs (AMD EPYC).", "Together these used 16 vCPU-hours.", "Its runs, timed or not, include those on its pure end members."]}}